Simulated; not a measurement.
{"formula": "Ca2ZnSb", "space_group": "Amm2", "property": "orbital make-up of the electronic states", "method": {"name": "r²SCAN+rVV10, with Löwdin's projections of the states", "program": "our DFT code", "known_error": "In our tests on 61 crystals, our DFT code and VASP agreed within 0.05 eV on a centre and 1 point on a share nine times in ten, but another choice of orbitals often changes a share by 10 to 60% of itself, and typically moves a centre by 0.1 eV, or by 0.3 for an early metal's d and 0.7 for a metal's p."}, "notes": ["Our DFT code projects the states on free atoms' orbitals, made orthogonal by Löwdin's method, and our own script averages over energy, so counts and shares are approximate.", "A shell's centre is the mean energy of the middle 80% of its filled states, over all its element's atoms, and its marks are the means around their 10% and 90% points. Its count includes its share of the bonds, so a formally empty shell has one too.", "In our tests against measurement (in arXiv:1505.05245 and arXiv:2007.11150), r²SCAN put the d states of Zn and Cd 1.6 to 3.2 eV too high.", "Energies are from the Fermi level, and states are counted down to −17 eV. A shell may have gaps between its marks, so its centre is a mean and needn't be a level. Weight in a distant band can pull a mark far out, and the centre too.", "Densities of states are of both spins, and are converged to about 5%, except beside narrow peaks and in dips. Those at the Fermi level are averaged over about 0.1 eV, so beside a steep edge they take in its tail.", "The rest of the states lies in shells that aren't named, such as most elements' outer s, or in no orbital, as between the atoms. Most metals' empty p shells aren't projected on, so their neighbours' counts and shares take in part of that weight.", "The empty d shell of Ca is projected on for the shares, and not for the counts.", "The d shell of Ca is wide enough to take in part of the neighbours' states, so its weight at the Fermi level can be too high.", "These states are calculated without spin–orbit coupling, which would split Sb 5p."], "structure": {"cell": {"a": 4.355, "b": 4.452, "c": 11.342}, "sites": [["Ca", "2a", 0, 0, 0], ["Ca", "2b", 0.5, 0, 0.2786], ["Zn", "2a", 0, 0, 0.7235], ["Sb", "2b", 0.5, 0, 0.5648]], "relaxed_in": "r²SCAN+rVV10", "starting_structure": "a calculated one from the Alexandria database"}, "values": {"filled_shells": {"Zn 3d": {"electrons_per_atom": 10.0, "centre_eV": -7.41, "lower_mark_eV": -7.5, "upper_mark_eV": -7.3}, "Sb 5s": {"electrons_per_atom": 1.8, "centre_eV": -9.72, "lower_mark_eV": -10.3, "upper_mark_eV": -6.1}, "Sb 5p": {"electrons_per_atom": 4.9, "centre_eV": -2.7, "lower_mark_eV": -4.9, "upper_mark_eV": -1.4}}, "states_at_the_fermi_level_per_eV_per_atom": 0.24, "mean_states_per_eV_per_atom_in_ranges_from_the_fermi_level": {"−1.5 to 0 eV": 0.34, "−0.3 to 0 eV": 0.21, "0 to 0.3 eV": 0.27, "0 to 1.5 eV": 0.56}, "shares_at_the_fermi_level_percent": {"Ca 3d": 55, "Sb 5p": 4, "Sb 5s": 1, "the rest": 39}, "states_at_the_fermi_level_per_eV_per_atom_of_its_element": {"Ca 3d": 0.27, "Zn 3d": 0.003, "Sb 5s": 0.008, "Sb 5p": 0.038}}, "ground_state": {"method": "r²SCAN+rVV10", "program": "our DFT code", "energy_above_hull_meV_per_atom": 114, "magnetic_order": "none"}, "notes_on_the_results": {"notes": ["Within 1.5 eV of the Fermi level the density of states, per eV and atom and averaged over about 0.1 eV, is highest (1.05) at the lower end of that range. Within 1.5 eV of the Fermi level it is lowest (0.21) at −0.20 eV."]}, "run_times": {"this_property": ["Our DFT code, r²SCAN+rVV10 single point with density of states, 2 runs (4 atoms, 648 k-points, 3,840-point k-mesh for the density of states): 21 to 28 s each on 16 vCPUs (AMD EPYC).", "Of these, the runs added for the analysis of the shells (methods run: r²SCAN+rVV10) used 5.6 vCPU-minutes.", "Of these, the runs added for the analysis of the Fermi level (methods run: r²SCAN+rVV10) used 7.5 vCPU-minutes.", "A calculation may also rest on runs that weren't added for it."]}}